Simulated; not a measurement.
{"formula": "K3Pr2SmSe6", "space_group": "C2/m", "property": "band gap", "method": {"name": "HSE06, without phonons or spin–orbit coupling", "program": "our DFT code", "known_error": "In our tests on six semiconductors with 4f electrons in the core, HSE06's gap was narrower than the measured one, mostly an edge of absorption, by 0.35 eV on average and by up to 0.6."}, "notes": ["HSE06's band edges were sought on its k-mesh, at points where the ground state's bands lie at or near their edges, and where its own levels pointed to a narrower gap. So a place that symmetry doesn't fix is usually taken from those bands, and is only rough.", "Real 4f levels can lie within the gap, and absorb light below it.", "Coordinates of k are in the reciprocal axes of the conventional cell.", "The remaining notes are on the crystal's structure and ground state.", "Pr and Sm are calculated as trivalent, with their 4f electrons held in the core, so those moments and levels are left out. Their PAW files are pslibrary's, regenerated with an added f projector that was set by agreement with VASP.", "Sm's empty 4f level may really lie below the conduction band, and narrow the gap."], "structure": {"cell": {"a": 7.476, "b": 12.949, "c": 7.97, "beta": 108.23}, "sites": [["K", "2a", 0, 0, 0], ["K", "4g", 0, 0.3324, 0], ["Pr", "4h", 0, 0.1665, 0.5], ["Sm", "2d", 0, 0.5, 0.5], ["Se", "4i", 0.2434, 0, 0.7148], ["Se", "8j", 0.2356, 0.3359, 0.7145]], "relaxed_in": "r²SCAN+rVV10", "starting_structure": "a calculated one from the Alexandria database"}, "values": {"band_gap_eV": 2.63, "gap_type": "indirect", "valence_top_at": "Γ", "conduction_bottom_at": "zone-boundary point k = (0, 1, 0)", "least_direct_gap_eV": 3.05, "least_direct_gap_at": "near k = (0, 0.84, 0)"}, "ground_state": {"method": "r²SCAN+rVV10", "program": "our DFT code", "energy_above_hull_meV_per_atom": 1, "band_gap_eV": 2.16, "magnetic_order_without_4f_moments": "none"}, "run_times": {"this_property": ["Our DFT code, HSE06 single point with band energies (12 atoms, 3×3×3 k-mesh, bands at 7 k-points): 2.6 min on 16 vCPUs (Intel Xeon)."]}}